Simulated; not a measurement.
{"formula": "Tl3Ce3NpS8", "space_group": "R-3m", "property": "a calculation that gave no result", "of": {"calculation": "an absorption spectrum", "settings": {"gap": "HSE06", "wavelength": 589, "thickness": 500}}, "method": {"name": "an absorption spectrum, for the crystal as relaxed in r²SCAN+rVV10", "program": "dft"}, "notes": ["The remaining notes are on the crystal's structure and ground state.", "r²SCAN leaves the 4f electron of trivalent Ce at the Fermi level, which can make an insulator a metal. A partly filled 4f shell has several states in r²SCAN, and a calculation can end in one that is up to 0.1 eV per atom above the lowest.", "A partly filled 5f shell has several states in r²SCAN, and a calculation can end in one that is up to 0.1 eV per atom above the lowest, with another gap and another ranking of the magnetic orders.", "The ground state's moments on neptunium are the spins alone, without the orbital moments that spin–orbit coupling brings. The real moments on neptunium, and their order, may be quite different, or they may vanish.", "Beside the open 4f shell of trivalent Ce, Eu or Yb, the gap in r²SCAN+rVV10 usually opens at the 4f levels, and was 4 to 8 times too narrow in our tests on five oxides.", "r²SCAN+rVV10 can choose the wrong magnetic order, or give one to a crystal that really has none."], "structure": {"cell": {"a": 8.318, "c": 22.163}, "sites": [["Tl", "9d", 0.5, 0, 0.5], ["Ce", "9e", 0.5, 0, 0], ["Np", "3a", 0, 0, 0], ["S", "6c", 0, 0, 0.2648], ["S", "18h", 0.1588, 0.8412, 0.0661]], "relaxed_in": "r²SCAN+rVV10", "starting_structure": "a calculated one from the Alexandria database"}, "ground_state": {"method": "r²SCAN+rVV10", "program": "dft", "energy_above_hull_meV_per_atom": 43, "magnetic_order": "ferrimagnetic"}, "notes_on_the_results": {"notes": ["The electrons did not reach self-consistency.", "The remaining notes are on the crystal's structure and ground state.", "Against the structure on which the magnetic orders were first compared, the lowest one's relaxation shifts atoms by up to 0.09 Å."]}, "run_times": {"this_calculation": ["r²SCAN+rVV10 single point with independent-particle optics, with its SCF unconverged (15 atoms, 6×6×6 k-mesh, 1 k-point for the optics, 68 empty bands, spin-polarised): 15 min on 16 vCPUs (Intel Xeon)."]}}